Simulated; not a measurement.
{"formula": "HoRh", "space_group": "Pm-3m", "property": "relaxed structure and ground state", "method": {"name": "vdW-DF3-opt2", "program": "VASP 6.6.1", "in_general": "The crystal is relaxed with density functional theory in VASP, a plane-wave PAW code, using vdW-DF3-opt2, a nonlocal van der Waals functional, with spin. DFT starts from a learned potential's guess (PET-MAD or PET-OMat) where that lies near the starting structure, and from the starting structure too where the guess goes far. A few collinear magnetic orders are tried wherever a moment survives, and the relaxation keeps the starting symmetry unless such an order lowers it. All this is at 0 K, for perfectly ordered crystals, without zero-point energy, spin–orbit coupling or a Hubbard U. VASP gives the energies, forces and stresses, and our own optimiser moves the atoms and the cell, with the stress corrected for the finite cutoff.", "caveats": ["Holding 4f in the core can leave false steps in formation energy against La and Lu, which keep it in the valence. We haven't measured them in vdW-DF3-opt2. A frozen 4f shell overstates the lanthanides' contraction. In our r²SCAN tests against measured cells, insulators' volumes were typically 2% too large with Pr or Nd and 1 to 2% too small with Dy to Tm, against 0.5% too large with Y, La or Lu.", "Our PAW files hold the 4f electrons of Ho in the core, as those of a trivalent ion, so its 4f moments and levels are left out unless a method treats that shell by name."]}, "notes": ["Ho is calculated as trivalent, with its 4f electrons held in the core, so their moment and levels are left out.", "Holding 4f in the core can leave false steps in formation energy against La and Lu, which keep it in the valence. We haven't measured them in vdW-DF3-opt2. A frozen 4f shell overstates the lanthanides' contraction. In our r²SCAN tests against measured cells, insulators' volumes were typically 2% too large with Pr or Nd and 1 to 2% too small with Dy to Tm, against 0.5% too large with Y, La or Lu."], "values": {"volume_Å3_per_atom": 19.21, "density_g_per_cm3": 11.57, "formation_energy_eV_per_atom": -0.926, "band_gap_eV": 0.0, "magnetic_order_without_4f_moments": "none"}, "structure": {"cell": {"a": 3.374}, "sites": [["Ho", "1a", 0, 0, 0], ["Rh", "1b", 0.5, 0.5, 0.5]], "relaxed_in": "vdW-DF3-opt2", "starting_structure": "a measured one from the Crystallography Open Database", "before_relaxation": {"space_group": "Pm-3m", "cell": {"a": 3.377}, "sites": [["Ho", "1a", 0, 0, 0], ["Rh", "1b", 0.5, 0.5, 0.5]]}}, "measured": ["Measured at an unlisted temperature: a = 3.377 Å (Chamard-Bois et al., Solid State Communications 10, 685, 1972; COD 1523385). The relaxed volume is 0.3% smaller."], "notes_on_the_results": {"notes": ["Relaxed HoRh: space group Pm-3m, 2 atoms in the primitive cell, 19.21 Å³ per atom, 11.57 g/cm³", "Neighbours: Ho has 8 Rh at 2.92 Å and 6 Ho at 3.37 Å. Rh has 8 Ho at 2.92 Å and 6 Rh at 3.37 Å.", "Formation energy: −0.926 eV per atom, from hcp Ho (space group P6_3/mmc) and fcc Rh (space group Fm-3m).", "Magnetism: no moments. No lower state came from starting with parallel spins. Ho's 4f moment is left out, since its 4f electrons are held in the core.", "Band gap (vdW-DF3-opt2): none, so it is a metal. The density of states at the Fermi level, averaged over about 0.1 eV, is 0.46 per eV per atom."]}, "run_times": {"this_calculation": ["VASP, vdW-DF3-opt2 single point, 3 runs (2 atoms, light settings): from 18 s (108 k-points, spin-polarised) to 42 s (11×11×11 k-mesh) on 16 vCPUs, summing to 86 s.", "The learned potential PET-OMat, finite-difference Hessian to precondition DFT's relaxation, 2 runs (2 atoms): 7 to 8 s each on 4 vCPUs (AMD EPYC).", "VASP, vdW-DF3-opt2 relaxation, 2 runs (2 atoms, 3 steps): 41 s (2,916 k-points) and 69 s (1,372 k-points) on 16 vCPUs.", "VASP, vdW-DF3-opt2 single point with band energies (2 atoms, 1,024 k-points, bands at 118 k-points): 20 s on 16 vCPUs (Intel Xeon).", "Together these used 59 vCPU-minutes."]}}